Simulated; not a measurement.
{"title": "HBr replacing H on (*Si)(*SiH)₂SiH, on Si(110), with one H on each top Si atom", "sort": "exchange of an end group", "process": "chemical etching, by neutral molecules or atoms in a vacuum, with no ions, light or solvent", "equation": "(*Si)(*SiH)₂SiH + HBr(g) → (*Si)(*SiH)₂SiBr + H₂(g)", "notation": "A star marks an atom that is bound to the rest of the solid, a dot a dangling bond, and (g) one molecule or atom in the gas.", "surface": "Si(110), with one H on each top Si atom.", "molecules": ["HBr, hydrogen bromide"], "series": [{"series": "A molecule breaks one of a surface atom's bonds (the proton's relay: none; the surface: Si(110), with one H on each top Si atom; the site: 1; the bond: to H; the atom's end groups: H; the atom's bonds to the solid: 3)", "what_changes": "the etchant", "here": "HBr"}, {"series": "A molecule breaks one of a surface atom's bonds (the etchant: HBr; the proton's relay: none; the atom's end groups: H; the atom's bonds to the solid: 3; the kind of bond: an end group's)", "what_changes": "the surface and its site", "here": "Si(110), with one H on each top Si atom; site 1; (*Si)(*SiH)₂SiH; bond to H"}], "method": {"slab": "The slab was cut from the bulk crystal, with 5 atomic layers and an H-capped back. The lowest layer and its H are held. For this record DFT relaxed all but the 24 held atoms of the slab's 84 (Si₆₀H₂₄), in a periodic cell of 11.53 by 10.87 Å at 90° (1.25 nm²) that is 27.5 Å high. The cell's sides and the held atoms' places were set beforehand, with our DFT code, another plane-wave PAW code.", "dft": "Plane-wave PAW DFT in VASP 6.6.1, with a cutoff of 500 eV, a 2×2 mesh of k-points shifted from Γ by 0.5 and 0.5 of a step, Gaussian smearing of 0.01 eV and a dipole correction. Each gas is one molecule in a box, at the same cutoff. The PAW datasets are VASP's Br_GW, H_GW and Si, whose projectors are applied in real space on slabs. Structures were converged on r²SCAN+rVV10's own forces, to 0.03 eV/Å unless a doubt says otherwise, by our optimiser, in which a learned potential only chooses the next point. Each energy is then a single point from a fresh start, with its total moment held at a whole number. Where a closed shell on a slab had orbitals that polarise easily, or a narrow gap, a start with opposed moments was tried too, and a triplet if that won, if the gap was narrow or, in r²SCAN+rVV10, if one atom had filled and empty levels close together. A molecule with a small gap was tried at other total moments. Other methods began from r²SCAN+rVV10's moments, and on a slab kept an open shell's total. The lowest state is given, and that search can miss a lower one. The values in HSE06-D3(BJ), rev-vdW-DF2 and RPBE are such single points on r²SCAN+rVV10's structures, and not those methods' own minima or saddles. RPBE has no dispersion term, so can put a state that dispersion binds, as it does a large adsorbed molecule, far too high. Short launches in RPBE start each run, seed its spins, and print the charges of r²SCAN+rVV10's orbitals, which they then hold still. Their energies and forces, of which VASP can warn, aren't used. HSE06's exact exchange is on VASP's coarser grid (PRECFOCK = Fast), which by an estimate puts about 1% of such cases off by 0.02 to 0.05 eV, or over 10% of a small value.", "search": "Paths were searched with the potential PET-MAD (PET-MAD-S 1.6, learned from r²SCAN without spin), with D3(BJ) added. From 1 choice of reacting atoms it relaxed 106 poses with the bonds half made, tried to climb from 13 of them to saddles, and drove the bonds from 10 other starts, and found 23 paths, repeats included. 2 of the lowest paths were then tried in DFT. The record gives one that runs downhill from the gas if there is one, and otherwise the lowest, preferring those without side reactions. Each saddle has a negative curvature in DFT, and was followed down on both sides. A lower path, or another reaction altogether, may exist. Any barrier between the gas and the path's start wasn't searched for in DFT. Beside those counts, a second search from 31 new starts, with another learned potential, offered DFT one further path. The lowest product was also sought by a second search, from new starts.", "clusters": "A value “on a cluster” is the slab's in HSE06-D3(BJ), plus the named method's less HSE06-D3(BJ)'s on H11BrSi4, which is cut from each structure around the reacting atoms, with H on its 7 cut bonds. A gas is its own cluster. Those runs are PySCF's, all-electron and scalar-relativistic (X2C), with density fitting and no counterpoise correction. The functionals are in x2c-TZVPPall with added diffuse functions, and the VV10 and rVV10 terms are evaluated on densities that were converged without them. CCSD(T) is on restricted Hartree–Fock orbitals in x2c-TZVPPall, with a frozen core, and without the empty natural orbitals that MP2 and HSE06 hardly fill. MP2 adds those orbitals and the step to x2c-QZVPPall with diffuse functions, without extrapolating. Whatever the cluster leaves out, such as most of a molecule's binding by dispersion, stays the hybrid's. As a test of the cut, the change from r²SCAN+rVV10 to HSE06-D3(BJ) in the barrier differs by 0.01 eV between cluster and slab, or 1% of that value. In six steps of deposition, ωB97M-V's values on a cluster lay a mean 0.07 eV (6%) from its values on the whole slab in our DFT code, mostly binding more, and 0.19 eV (25%) for one adsorption.", "zero_point_terms": "They are harmonic, from the vibrations of 9 atoms at and around the reacting bonds, with all the others held. DFT's are from central differences of 0.03 Å, which soften the turning of an X–H, so that a free H₂'s or HF's reads up to about 200i cm⁻¹. "}, "known_errors": ["Where 17 saddles from the same search were set against experiments, mostly for small molecules on silicon and metals, r²SCAN+rVV10's energy from the gas was off by 0.38 eV on average (70% of their mean size), and too low in 16. Against seven measured activation energies of eliminations from silanes, halodisilanes and germanes in the gas, r²SCAN+rVV10 with zero-point terms was off by 0.18 eV on average (8%), and missed our mark on the changes between like reactions (0.28 eV off, or about 100% of their mean size). On those molecules ωB97M-V (7%) and CCSD(T) (5%) met our marks. The highest step of one atom's removal didn't predict the measured activation energies of eight whole etches of Si and SiO₂, and missed our mark. Three of those, all by halogens or their atoms, had a stage for which no path to a stable product was found, and the other five were off by 0.8 eV on average (about 80%). These checks, and any counts of repeated searches, are from calculations in our DFT code, another code. The quickest 26 of 28 steps that were searched afresh in both codes had the same sort of outcome, though in one a search found only a part of the path. Their r²SCAN+rVV10 barriers and other energies differed by a mean 0.018 eV (under 2%), and by at most 0.05 eV but for two reaction energies (0.13 and 0.28 eV), whose searches probably found different products. The other 2 weren't compared.", "In a random 44 steps with a whole barrier, a harder search from another seed moved that by a mean 0.04 eV (3%), and lowered no highest saddle by over 0.05 eV, but in two it found only a barrier 0.3 or 0.5 eV (5 or 48%) higher. Of eight with a partial or stray path, it lowered one by 1.05 eV (75% of those barriers' mean). Of 11 with no barrier, it gave a saddle in one. ", "Energies are electronic ones, extrapolated to no smearing, with no zero-point, thermal or entropy terms and no spin–orbit coupling. They hold for this slab and coverage, and the slab's size wasn't varied for this case."], "reacting_bonds": {"mechanism_searched": "The reacting Si atom gains Br, and the H atom from which it parts gains H.", "site_and_mechanism": "directly", "bonds_to_form": ["Si49–Br85", "H73–H86"], "bonds_to_break": ["Br85–H86", "Si49–H73"]}, "outcome": "One saddle was found on the path.", "values": [{"quantity": "barrier", "definition": "The energy of the saddle less that of the path's start.", "eV": {"r²SCAN+rVV10": 1.21, "CCSD(T) on a cluster": 1.48, "HSE06-D3(BJ)": 1.25, "rev-vdW-DF2": 1.11, "RPBE": 1.34, "ωB97M-V on a cluster": 1.38}, "agreement": "The slab's 3 methods with dispersion span 0.14 eV, or 12% of r²SCAN+rVV10's value.", "zero_point_term_to_add_eV": {"r²SCAN+rVV10": -0.02}}, {"quantity": "saddle's energy from the gas", "definition": "The energy of the saddle less that of the reactants apart. It's negative where the saddle lies below the gas's level.", "eV": {"r²SCAN+rVV10": 1.08, "CCSD(T) on a cluster": 1.35, "HSE06-D3(BJ)": 1.07, "rev-vdW-DF2": 0.97, "RPBE": 1.38, "ωB97M-V on a cluster": 1.26}, "agreement": "The slab's 3 methods with dispersion agree on the sign, and span 0.11 eV, or 10% of r²SCAN+rVV10's value. RPBE, without dispersion, has the same sign as r²SCAN+rVV10.", "zero_point_term_to_add_eV": {"r²SCAN+rVV10": 0.0}}, {"quantity": "reverse barrier", "definition": "The energy of the saddle less that of the path's end.", "eV": null, "withheld_because": ["At the path's end what leaves is wedged in the surface, and its way out wasn't calculated."]}, {"quantity": "largest rise", "definition": "Each method's own largest rise from one state to a later one, between the reactants and the products, among the states that it calculated. In r²SCAN+rVV10 it's from the path's start to the saddle.", "eV": {"r²SCAN+rVV10": 1.21, "CCSD(T) on a cluster": 1.48, "HSE06-D3(BJ)": 1.25, "rev-vdW-DF2": 1.11, "RPBE": 1.38, "ωB97M-V on a cluster": 1.38}, "agreement": "The slab's 3 methods with dispersion span 0.14 eV, or 12% of r²SCAN+rVV10's value.", "zero_point_term_to_add_eV": {"r²SCAN+rVV10": -0.02}}, {"quantity": "adsorption energy", "definition": "The energy of the path's start less that of the reactants apart. It's negative where the gas binds, before it reacts. Only places near the reacting sites were searched.", "eV": {"r²SCAN+rVV10": -0.13, "CCSD(T) on a cluster": -0.13, "HSE06-D3(BJ)": -0.18, "rev-vdW-DF2": -0.15, "RPBE": 0.04, "ωB97M-V on a cluster": -0.12}, "agreement": "The slab's 3 methods with dispersion agree on the sign, and span 0.05 eV, or 38% of r²SCAN+rVV10's value. RPBE, without dispersion, has the opposite sign to r²SCAN+rVV10.", "zero_point_term_to_add_eV": {"r²SCAN+rVV10": 0.02}}, {"quantity": "reaction energy", "definition": "The energy of the products apart less that of the reactants apart. It's negative where the step releases energy. The surface after was relaxed from this path's end, and may not be in its lowest form.", "eV": {"r²SCAN+rVV10": -0.88, "CCSD(T) on a cluster": -0.88, "HSE06-D3(BJ)": -0.91, "rev-vdW-DF2": -0.92, "RPBE": -0.57, "ωB97M-V on a cluster": -0.9}, "agreement": "The slab's 3 methods with dispersion agree on the sign, and span 0.04 eV, or 5% of r²SCAN+rVV10's value. RPBE, without dispersion, has the same sign as r²SCAN+rVV10.", "zero_point_term_to_add_eV": {"r²SCAN+rVV10": -0.07}}, {"quantity": "reaction energy before anything leaves", "definition": "The energy of the path's end less that of the reactants apart.", "eV": null, "withheld_because": ["At the path's end what leaves is wedged in the surface, and its way out wasn't calculated."]}, {"quantity": "desorption energy of what leaves", "definition": "The energy of the products apart less that of the path's end. It includes the surface's relaxation afterwards, and no barrier to it was searched for.", "eV": null, "withheld_because": ["At the path's end what leaves is wedged in the surface, and its way out wasn't calculated."]}], "rate_constants": {"about": "log₁₀ of rates in s⁻¹ over one saddle at one site, by harmonic transition-state theory. Each takes its method's energies, and r²SCAN+rVV10's quantum vibrations of the atoms that the zero-point terms cover, with those under 50 cm⁻¹ raised to that. The spread is that of the methods with dispersion. It isn't the whole error, since tunnelling, other paths, anharmonic motion and the other atoms' entropy are left out. None is given where a barrier is too low for the theory, or from a molecule that the method binds by under 3kT. They haven't been checked against measurements, and aren't rates of growth or etching.", "tables": [{"of": "From the gas over the saddle. It's for a free site and an ideal gas at 1 Torr, and holds while adsorbed molecules mostly desorb again. None is given where they would mostly fill the site.", "rates": [{"celsius": 25, "log10_per_second": {"r²SCAN+rVV10": -15.3, "CCSD(T) on a cluster": -19.9, "HSE06-D3(BJ)": -15.2, "rev-vdW-DF2": -13.4, "RPBE": -20.4, "ωB97M-V on a cluster": -18.3}, "spread_in_decades": 6.5}, {"celsius": 250, "log10_per_second": {"r²SCAN+rVV10": -7.3, "CCSD(T) on a cluster": -9.9, "HSE06-D3(BJ)": -7.2, "rev-vdW-DF2": -6.2, "RPBE": -10.2, "ωB97M-V on a cluster": -9.0}, "spread_in_decades": 3.7}, {"celsius": 600, "log10_per_second": {"r²SCAN+rVV10": -2.9, "CCSD(T) on a cluster": -4.5, "HSE06-D3(BJ)": -2.9, "rev-vdW-DF2": -2.2, "RPBE": -4.7, "ωB97M-V on a cluster": -3.9}, "spread_in_decades": 2.3}]}, {"of": "From the path's start over the saddle. The molecule can desorb instead, so this doesn't rank gases by how readily they react.", "rates": [{"celsius": 25, "log10_per_second": {"r²SCAN+rVV10": -7.7, "CCSD(T) on a cluster": -12.3, "HSE06-D3(BJ)": -8.5, "rev-vdW-DF2": -6.1, "RPBE": null, "ωB97M-V on a cluster": -10.6}, "spread_in_decades": 6.2}, {"celsius": 250, "log10_per_second": {"r²SCAN+rVV10": null, "CCSD(T) on a cluster": null, "HSE06-D3(BJ)": 0.5, "rev-vdW-DF2": null, "RPBE": null, "ωB97M-V on a cluster": null}}]}]}, "notes": ["A separate search over sites and conformers found no product of this equation alone that lies more than 0.05 eV below this path's."], "states": {"about": "All of these are r²SCAN+rVV10's, unless a key names another method. An atom's number is its place in the cell, and a bonded neighbour is any atom within about 1.3 times the sum of the covalent radii, which at a saddle can be a mere contact. Energies count from the surface before the step, with any arriving gas far away. An imaginary wavenumber is from DFT's curvature along a direction that the optimiser's model gave, so its size is roughly a lower limit. Stiff vibrations are the harmonic ones above 1300 cm⁻¹, of the atoms around the reacting bonds alone. A slab's gap and edges are those of the whole thin slab at its k-points, surface states and underside included, so they aren't the material's own. Those points omit Γ, so they can overstate even the slab's gap, and serve only to compare states. Where a molecule has no bound empty level, its LUMO is a state of its box. The dipole is the whole cell's, and is positive where its positive end is on top. Bader's charges are left out where their basins were doubtful, and on a slab with covalent bonds between like atoms, where their signs can mislead. Hirshfeld's are on another scale, and are usually several times smaller. ", "in_order": [{"state": "the surface before the step", "is": "a minimum", "lengths_Å": {"Si49–H73": 1.49}, "stiff_vibrations_per_cm": [2145, 2146, 2150], "bonded_neighbours_Å": {"Si49": "H73 1.49, Si56 2.34, Si58 2.34, Si46 2.35", "H73": "Si49 1.49"}, "hirshfeld_charges_e": {"Si49": 0.07, "H73": -0.07}, "gap_eV": {"r²SCAN+rVV10": 2.07, "HSE06-D3(BJ)": 2.51}, "band_edges_from_the_vacuum_eV": {"r²SCAN+rVV10": {"highest_filled": -5.31, "lowest_empty": -3.23}, "HSE06-D3(BJ)": {"highest_filled": -5.54, "lowest_empty": -3.03}}, "dipole_e_Å": 0.0}, {"state": "the arriving gas", "is": "a molecule of HBr", "lengths_Å": {"Br85–H86": 1.42}, "stiff_vibrations_per_cm": [2650], "bonded_neighbours_Å": {"Br85": "H86 1.42", "H86": "Br85 1.42"}, "hirshfeld_charges_e": {"Br85": -0.09, "H86": 0.09}, "homo_lumo_gap_eV": {"r²SCAN+rVV10": 6.77, "HSE06-D3(BJ)": 7.31}}, {"state": "the path's start", "is": "a minimum", "energy_eV": -0.13, "lengths_Å": {"Si49–Br85": 4.12, "H73–H86": 1.8, "Br85–H86": 1.43, "Si49–H73": 1.5}, "stiff_vibrations_per_cm": [2075, 2154, 2157, 2495], "bonded_neighbours_Å": {"Si49": "H73 1.50, Si58 2.34, Si56 2.34, Si46 2.35", "H73": "Si49 1.50", "Br85": "H86 1.43", "H86": "Br85 1.43"}, "hirshfeld_charges_e": {"Si49": 0.06, "H73": -0.07, "Br85": -0.08, "H86": 0.06}, "gap_eV": {"r²SCAN+rVV10": 2.07, "HSE06-D3(BJ)": 2.51}, "dipole_e_Å": -0.21}, {"state": "the saddle", "is": "a saddle", "energy_eV": 1.08, "lengths_Å": {"Si49–Br85": 2.77, "H73–H86": 0.86, "Br85–H86": 1.94, "Si49–H73": 1.78}, "angles_deg": {"H86–Br85–Si49": 43, "H73–Si49–Br85": 71, "Br85–H86–H73": 161, "Si49–H73–H86": 84}, "imaginary_wavenumber_per_cm": 631, "stiff_vibrations_per_cm": [2189, 2190, 2678], "bonded_neighbours_Å": {"Si49": "H73 1.78, H86 1.90, Si58 2.34, Si56 2.34, Si46 2.39, Br85 2.77", "H73": "H86 0.86, Si49 1.78", "Br85": "Si49 2.77", "H86": "H73 0.86, Si49 1.90"}, "hirshfeld_charges_e": {"Si49": 0.14, "H73": -0.01, "Br85": -0.22, "H86": 0.02}, "gap_eV": {"r²SCAN+rVV10": 1.96, "HSE06-D3(BJ)": 2.39}, "dipole_e_Å": -0.45}, {"state": "the path's end", "is": "a minimum", "energy_eV": -0.11, "lengths_Å": {"Si49–Br85": 2.29, "H73–H86": 0.75, "Br85–H86": 2.41, "Si49–H73": 2.94}, "stiff_vibrations_per_cm": [2159, 2161, 4260], "bonded_neighbours_Å": {"Si49": "Br85 2.29, Si56 2.33, Si58 2.33, Si46 2.41", "H73": "H86 0.75", "Br85": "Si49 2.29", "H86": "H73 0.75"}, "hirshfeld_charges_e": {"Si49": 0.1, "H73": -0.06, "Br85": -0.05, "H86": -0.03}, "gap_eV": {"r²SCAN+rVV10": 2.09, "HSE06-D3(BJ)": 2.51}, "dipole_e_Å": -0.13}, {"state": "the surface after the step", "is": "a minimum", "lengths_Å": {"Si49–Br85": 2.26}, "stiff_vibrations_per_cm": [2153, 2155], "bonded_neighbours_Å": {"Si49": "Br85 2.26, Si56 2.34, Si58 2.34, Si46 2.35", "Br85": "Si49 2.26"}, "hirshfeld_charges_e": {"Si49": 0.08, "Br85": -0.06}, "gap_eV": {"r²SCAN+rVV10": 2.08, "HSE06-D3(BJ)": 2.51}, "band_edges_from_the_vacuum_eV": {"r²SCAN+rVV10": {"highest_filled": -5.47, "lowest_empty": -3.39}, "HSE06-D3(BJ)": {"highest_filled": -5.71, "lowest_empty": -3.2}}, "dipole_e_Å": -0.12}, {"state": "the leaving gas", "is": "a molecule of H₂", "lengths_Å": {"H73–H86": 0.74}, "stiff_vibrations_per_cm": [4381], "bonded_neighbours_Å": {"H73": "H86 0.74", "H86": "H73 0.74"}, "hirshfeld_charges_e": {"H73": 0.0, "H86": 0.0}, "homo_lumo_gap_eV": {"r²SCAN+rVV10": 10.86, "HSE06-D3(BJ)": 11.46}}]}, "structures": {"about": "Positions in Å of the reacting groups and the atoms that hold them, with the vacuum along +z. The minima and saddles are r²SCAN+rVV10's. The slab is periodic in its plane, so two bonded atoms may be printed a cell apart.", "the path's start": "Si46 5.76 2.71 12.95; Si49 5.76 4.10 14.84; Si56 3.84 5.43 14.87; Si58 7.69 5.43 14.87; H73 5.77 3.19 16.04; Br85 5.42 4.65 18.90; H86 5.54 4.01 17.63", "the saddle": "Si46 5.76 2.77 12.96; Si49 5.77 4.17 14.90; Si56 3.80 5.44 14.90; Si58 7.73 5.44 14.90; H73 5.85 2.53 15.57; Br85 5.73 4.34 17.67; H86 5.83 2.93 16.33", "the path's end": "Si46 5.76 2.73 13.09; Si49 5.76 4.31 14.92; Si56 3.79 5.53 14.83; Si58 7.74 5.53 14.83; H73 5.77 1.39 15.25; Br85 5.76 3.70 17.12; H86 5.76 1.59 15.97"}, "run_times": ["search for the step's paths with the learned potential PET-MAD and D3(BJ) (86 atoms): 803 s on 16 vCPUs (AMD EPYC).", "starts for a second search with the learned potential PET-MAD and D3(BJ) (86 atoms): 226 s on 8 vCPUs (AMD EPYC).", "searches for saddles and their ends with a learned potential, and not DFT (86 atoms): 12 s on one shared H100.", "single points on a second search's paths with the learned potential PET-MAD and D3(BJ) (86 atoms): 38 s on 4 vCPUs (AMD EPYC).", "search for the lowest product with the learned potential PET-MAD and D3(BJ) (86 atoms): 140 s on 16 vCPUs (AMD EPYC).", "first guesses at the step's saddles with the learned potential PET-MAD and D3(BJ) (86 atoms): 354 s on 16 vCPUs (AMD EPYC).", "relaxations with a learned potential, and not DFT (84 atoms): 18 s on one shared H100.", "checks of the proposed structures with the learned potential PET-MAD and D3(BJ) (86 atoms): 21 s on 8 vCPUs (AMD EPYC).", "single points of a molecule or a capped cluster in HSE06-D3(BJ), ωB97M-V, r²SCAN+rVV10, in a triple-zeta basis, in PySCF, 7 runs (2 to 16 atoms): 8 to 110 s each on 8 vCPUs (AMD EPYC).", "CCSD(T) of a molecule or a capped cluster in a triple-zeta basis, with MP2 in a quadruple-zeta one, in PySCF, 7 runs (2 to 16 atoms): 4 to 241 s each on 8 vCPUs (AMD EPYC, Intel Xeon)."]}